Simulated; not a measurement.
{"formula": "NaMgScCl6", "space_group": "P-31c", "property": "band gap under pressure", "method": {"name": "r²SCAN+rVV10, from cells of slightly less and more volume with the shape and atoms relaxed, at 0 K", "program": "dft", "known_error": "In our tests of r²SCAN on nine mostly stiff crystals without moments, the gap's dE/d ln V was on average 1.0 eV from the measured one and its dE/dP 7 meV per GPa, though a soft crystal's error per GPa can be many times that."}, "notes": ["The remaining notes are on the crystal's structure and ground state.", "The gap of a halide in r²SCAN+rVV10 is typically 25 to 35% too narrow, by our tests."], "caution": "Some of these results are doubtful; see the notes after them.", "values": {"gap_slope_with_pressure_meV_per_GPa": -28.5, "gap_slope_with_log_volume_eV": 0.76, "least_direct_gap_slope_with_log_volume_eV": 0.03, "hydrostatic_bulk_modulus_GPa": 26.7}, "structure": {"cell": {"a": 6.388, "c": 12.036}, "sites": [["Na", "2b", 0, 0, 0], ["Mg", "2c", "1/3", "2/3", 0.25], ["Sc", "2d", "2/3", "1/3", 0.25], ["Cl", "12i", 0.0006, 0.3581, 0.6331]], "relaxed_in": "r²SCAN+rVV10", "starting_structure": "a calculated one from the Alexandria database"}, "ground_state": {"method": "r²SCAN+rVV10", "program": "dft", "energy_above_hull_meV_per_atom": 0, "band_gap_eV": 4.39, "magnetic_order": "none"}, "notes_on_the_results": {"notes": ["With 2% less and more volume (steps of 0.02 in ln V), and the shape and atoms relaxed, the pressure changes by +0.57 and −0.50 GPa, which is a bulk modulus of 26.7 GPa. Each 1% of volume changes a by 0.20% and c by 0.59%.", "The r²SCAN+rVV10 gap changes by −17 meV when squeezed and by +14 meV when stretched, so dE/d ln V is 0.76 eV and dE/dP is −28.5 meV per GPa.", "The least direct gap changes by −1 meV when squeezed and by 0 meV when stretched, so its dE/d ln V is 0.03 eV and its dE/dP is −1.0 meV per GPa.", "A slope of under 1 eV in the volume is within the method's error, so even its sign is unsure."]}, "run_times": {"this_property": ["r²SCAN+rVV10 relaxation in a fixed cell, 5 runs (18 atoms, 108 k-points): from 11 s (2 steps) to 19 s (4 steps) on 16 vCPUs (Intel Xeon), summing to 73 s.", "r²SCAN+rVV10 single point with band energies, 3 runs (18 atoms, 32 k-points, bands at 21 k-points): 7 to 11 s each on 16 vCPUs (Intel Xeon), summing to 26 s.", "Together these used 26 vCPU-minutes."]}}